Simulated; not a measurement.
{"formula": "Mn2Ge", "space_group": "P6_3/mmc", "property": "relaxed structure and formation energy", "method": {"name": "r²SCAN", "program": "dft", "known_error": "On magnetic metals in our tests, it missed measured formation enthalpies by 0.08 eV per atom and volumes by 2% on average."}, "notes": ["A learned potential took the relaxation's first steps, and DFT finished it. No distortion of lower symmetry was looked for, except any that an order of spins or orbitals brings, so the crystal may be unstable against one.", "The hull is built from a list of measured and predicted phases of these elements, in the same method. Most of those were relaxed by a learned potential and then loosely by DFT, which in a few left the potential's cell as it was.", "In our tests the cohesive energies of 22 transition metals missed by 0.4 eV per atom on average, and a compound carries its elements' errors in proportion.", "The states at the Fermi level are averaged over about 0.1 eV.", "A label such as Mn1 counts that element's sites, in the structure's order.", "The formation energy is relative to antiferromagnetic δ-Mn (lower in r²SCAN than its usual form) and diamond Ge.", "A real form can lie above another if it is made at high pressure or temperature. DFT can also misrank two forms, as r²SCAN puts rutile above anatase, and hcp Co above bcc.", "A non-collinear magnetic order, of which none was calculated, may be lower.", "r²SCAN can give a metal moments that are too large, or that the real one lacks, and can choose the wrong order.", "r²SCAN's large moments on Mn made several metals' volumes over 5% too large in our tests."], "caution": "Some of these results are doubtful; see the notes after them.", "structure": {"cell": {"a": 4.325, "c": 5.344}, "sites": [["Mn", "2a", 0, 0, 0], ["Mn", "2c", "1/3", "2/3", 0.25], ["Ge", "2d", "1/3", "2/3", 0.75]], "relaxed_in": "r²SCAN", "before_relaxation": {"source": "a calculated one from the Materials Project", "space_group": "P6_3/mmc", "cell": {"a": 4.187, "c": 5.106}, "sites": [["Mn", "2a", 0, 0, 0], ["Mn", "2c", "1/3", "2/3", 0.25], ["Ge", "2d", "1/3", "2/3", 0.75]]}}, "values": {"formation_energy_eV_per_atom": -0.153, "energy_above_hull_meV_per_atom": 29, "cohesive_energy_eV_per_atom": 3.6, "band_gap_eV": 0.0, "states_at_fermi_level_per_eV_per_atom": 0.41, "unenhanced_sommerfeld_coefficient_mJ_per_K2_per_mol_of_atoms": 0.97, "density_g_per_cm3": 7.0, "volume_Å3_per_atom": 14.43, "magnetic_order": "antiferromagnetic", "kind_of_order_is_decided_in_this_method": true, "net_moment_μB_per_formula_unit": 0.0, "dimensions_of_bonding": 3, "is_polar": false, "nearest_neighbours_Å": {"Mn–Ge": 2.5, "Mn–Mn": 2.67}, "neighbours": {"Mn1": "8 Mn (2 at 2.67 and 6 at 2.83 Å) and 6 Ge at 2.83 Å", "Mn2": "5 Ge (3 at 2.50 and 2 at 2.67 Å) and 6 Mn at 2.83 Å", "Ge": "11 Mn (3 at 2.50, 2 at 2.67 and 6 at 2.83 Å)"}, "shortest_distances_of_other_pairs_Å": {"Ge–Ge": 3.66}, "lowest_mixture_of_other_formulas": [{"formula": "Mn5Ge3", "space_group": "P6_3/mcm", "share_of_atoms": 0.533, "formation_energy_eV_per_atom": -0.193, "structure_is_from": "the Materials Project"}, {"formula": "Mn5Ge2", "space_group": "Ibam", "share_of_atoms": 0.467, "formation_energy_eV_per_atom": -0.169, "structure_is_from": "the Materials Project"}], "energy_above_that_mixture_meV_per_atom": 29}, "notes_on_the_results": {"notes": ["Another structure of this formula, one built by analogy with a form of Ni₂Ge, in space group Pnma, lies 15 meV per atom below the crystal. That structure has a formation energy of −0.168 eV per atom and 15.0 Å³ per atom, and is listed with 12 atoms in its primitive cell. On its own mesh of k-points, that structure's gap is zero in r²SCAN (a full calculation may find another magnetic order).", "The relaxed crystal is itself among the listed phases, one from the Materials Project, and the Materials Project or the COD lists a sample in its space group.", "In its magnetic order, a distortion strains the crystal by up to 0.7% and shifts atoms by up to 0.04 Å, which is averaged out in the structure that is given."]}, "run_times": {"relaxation_and_ground_state": ["r²SCAN single point, 10 runs (spin-polarised): from 9 s (6 atoms, 180 k-points) to 66 s (6 atoms, 648 k-points, light settings) on 4 vCPUs, summing to 5.8 min.", "r²SCAN single point, 7 runs (spin-polarised): from 9 s (12 atoms, 400 k-points, light settings) to 41 s (24 atoms, 288 k-points, light settings) on 16 vCPUs (AMD EPYC), summing to 2.8 min.", "r²SCAN relaxation, 5 runs (spin-polarised): from 49 s (12 atoms, 240 k-points, 4 steps) to 3.3 min (12 atoms, 224 k-points, 10 steps) on 16 vCPUs (AMD EPYC), summing to 8.0 min.", "r²SCAN single point with band energies (12 atoms, 504 k-points, bands at 240 k-points, spin-polarised): 1.8 min on 16 vCPUs (AMD EPYC).", "Together these used 3.7 vCPU-hours."]}}